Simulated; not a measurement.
{"formula": "TbFe4Al9Si6", "space_group": "P4_2/nmc", "property": "Bader charges", "method": {"name": "r²SCAN, with Bader's analysis of the density", "program": "our DFT code", "known_error": "In our tests on ten compounds of lanthanides with 4f in the core, our DFT code's charge on the lanthanide was 0.03 to 0.08 e higher than VASP's, and no other element's differed by more."}, "notes": ["Sites are numbered by element in the order of the structure's list, and are given only where an element's atoms differ by 0.05 e or more.", "A Bader charge is not an oxidation state: in a salt it's usually smaller, and in an alloy it also counts how the atoms share the space.", "Our own script averages the atoms' charges, and gives any maximum of the density on a bond between two like atoms of a non-metal or metalloid to those atoms.", "Electrons between the atoms, as in an electride, count as an atom's unless the density has a maximum there.", "The remaining notes are on the crystal's structure and ground state.", "Tb is calculated as trivalent, with its 4f electrons held in the core, so their moment and levels are left out. Its PAW file is pslibrary's, regenerated with an added f projector that was set by agreement with VASP."], "caution": "The crystal's structure or ground state is in some doubt; see the notes after the results.", "values": {"mean_charges_e": {"Tb": 1.44, "Fe": -2.52, "Al": 1.61, "Si": -0.98}, "charges_of_unlike_sites_e": {"Fe1": -1.41, "Fe2": -3.63, "Al1": 1.43, "Al2": 1.86, "Al3": 1.28, "Al4": 1.7, "Si1": -1.29, "Si2": -0.62, "Si3": -1.03}, "mean_basin_volumes_Å3": {"Tb": 15.4, "Fe": 21.1, "Al": 7.7, "Si": 18.3}}, "structure": {"origin_choice": 2, "cell": {"a": 8.598, "c": 15.078}, "sites": [["Tb", "4d", 0.25, 0.25, 0.1641], ["Fe", "8f", 0.0052, 0.9948, 0.25], ["Fe", "8g", 0.25, 0.028, 0.4995], ["Al", "4c", 0.75, 0.25, 0.5245], ["Al", "8g", 0.25, 0.0678, 0.3394], ["Al", "8g", 0.25, 0.5941, 0.6471], ["Al", "16h", 0.0048, 0.547, 0.4192], ["Si", "8g", 0.25, 0.0106, 0.8116], ["Si", "8g", 0.25, 0.1128, 0.9702], ["Si", "8g", 0.25, 0.5928, 0.1943]], "relaxed_in": "r²SCAN", "starting_structure": "a measured one from the Crystallography Open Database"}, "ground_state": {"method": "r²SCAN", "program": "our DFT code", "energy_above_hull_meV_per_atom": 0, "magnetic_order_without_4f_moments": "none"}, "notes_on_the_results": {"notes": ["The remaining notes are on the crystal's structure and ground state.", "The ground state's bands, in r²SCAN, touch or overlap only slightly, and that functional can close a real gap."]}, "run_times": {"this_property": ["Our DFT code, r²SCAN single point with Bader charges (80 atoms, 96 k-points): 3.7 min on 16 vCPUs (Intel Xeon)."]}}